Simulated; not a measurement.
{"formula": "Ca3Mg7Au4", "space_group": "C2/m", "property": "relaxed structure and formation energy", "method": {"name": "r²SCAN", "program": "our DFT code", "known_error": "On alloys and other crystals with few anions or none in our tests, it missed measured formation enthalpies by 0.05 eV per atom and volumes by 1.5% on average. Its competing phases and elements may have used any of our builds. Put on one zero, their energies agreed within 0.13 meV per atom in nine of ten, but about one magnetic run in fifty ended in another state."}, "notes": ["A learned potential took the relaxation's first steps, and DFT finished it. No distortion of lower symmetry was looked for, except any that an order of spins or orbitals brings, so the crystal may be unstable against one.", "The values with spin–orbit coupling rest on a further run, with no atom moved. All the others leave it out. In our tests on six compounds, our DFT code and VASP differed by 0.01 eV per atom on average in the coupling's effect on the formation energy.", "The hull is built from a list of measured and predicted phases of these elements, in the same method. Most of those were relaxed by a learned potential and then loosely by DFT, which in a few left the potential's cell as it was.", "In our tests the cohesive energies of 22 transition metals missed by 0.4 eV per atom on average, and a compound carries its elements' errors in proportion.", "The states at the Fermi level are averaged over about 0.1 eV.", "A label such as Ca1 counts that element's sites, in the structure's order.", "The formation energy is relative to fcc Ca, hcp Mg and fcc Au.", "Our list of phases has no other structure of this formula, so none was compared."], "structure": {"cell": {"a": 16.696, "b": 4.399, "c": 10.497, "beta": 123.99}, "sites": [["Ca", "2a", 0, 0, 0], ["Ca", "4i", 0.3079, 0, 0.2943], ["Mg", "2c", 0, 0, 0.5], ["Mg", "4i", 0.1677, 0, 0.4286], ["Mg", "4i", 0.3176, 0, 0.9806], ["Mg", "4i", 0.4893, 0, 0.7088], ["Au", "4i", 0.1124, 0, 0.8234], ["Au", "4i", 0.335, 0, 0.7334]], "relaxed_in": "r²SCAN", "before_relaxation": {"source": "a calculated one from the Alexandria database", "space_group": "C2/m", "cell": {"a": 16.634, "b": 4.526, "c": 10.469, "beta": 124.28}, "sites": [["Ca", "2a", 0, 0, 0], ["Ca", "4i", 0.3068, 0, 0.2943], ["Mg", "2c", 0, 0, 0.5], ["Mg", "4i", 0.1655, 0, 0.4269], ["Mg", "4i", 0.3176, 0, 0.9814], ["Mg", "4i", 0.4895, 0, 0.7056], ["Au", "4i", 0.1118, 0, 0.8239], ["Au", "4i", 0.3353, 0, 0.7331]]}}, "values": {"formation_energy_eV_per_atom": -0.543, "energy_above_hull_meV_per_atom": 23, "cohesive_energy_eV_per_atom": 2.82, "band_gap_eV": 0.0, "states_at_fermi_level_per_eV_per_atom": 0.45, "unenhanced_sommerfeld_coefficient_mJ_per_K2_per_mol_of_atoms": 1.06, "density_g_per_cm3": 5.6, "volume_Å3_per_atom": 22.83, "magnetic_order": "none", "formation_energy_with_spin_orbit_eV_per_atom": -0.559, "band_gap_with_spin_orbit_eV": 0.0, "states_at_fermi_level_with_spin_orbit_per_eV_per_atom": 0.46, "dimensions_of_bonding": 3, "is_polar": false, "nearest_neighbours_Å": {"Mg–Au": 2.73, "Ca–Au": 3.14}, "neighbours": {"Ca1": "6 Au (2 at 3.29 and 4 at 3.41 Å) and 10 Mg (4 at 3.67, 4 at 3.69 and 2 at 3.74 Å)", "Ca2": "4 Au (2 at 3.14 and 2 at 3.16 Å) and 10 Mg at 3.29 to 3.66 Å", "Mg1": "2 Au at 2.82 Å (180° apart), 6 Mg (4 at 3.18 and 2 at 3.28 Å) and 4 Ca at 3.47 Å [cuboctahedron]", "Mg2 and Mg4": "3 Au at 2.73 to 2.84 Å, 5 Mg at 3.04 to 3.28 Å and 4 Ca at 3.34 to 3.74 Å", "Mg3": "4 Au (1 at 2.77, 2 at 2.78 and 1 at 2.85 Å), 3 Mg (1 at 3.04 and 2 at 3.34 Å) and 5 Ca (2 at 3.29, 1 at 3.39 and 2 at 3.67 Å)", "Au1": "6 Mg (4 at 2.78, 1 at 2.82 and 1 at 2.85 Å) and 3 Ca (2 at 3.16 and 1 at 3.29 Å)", "Au2": "5 Mg (1 at 2.73, 3 at 2.77 and 1 at 2.84 Å) and 4 Ca (2 at 3.14 and 2 at 3.41 Å)"}, "lowest_mixture_of_other_formulas": [{"formula": "CaMgAu", "space_group": "Pnma", "share_of_atoms": 0.429, "formation_energy_eV_per_atom": -0.685, "structure_is_from": "OQMD"}, {"formula": "Mg3Au", "space_group": "P6_3cm", "share_of_atoms": 0.286, "formation_energy_eV_per_atom": -0.434, "structure_is_from": "the Materials Project"}, {"formula": "CaMg2Au", "space_group": "Cmcm", "share_of_atoms": 0.286, "formation_energy_eV_per_atom": -0.523, "structure_is_from": "OQMD"}], "energy_above_that_mixture_meV_per_atom": 23}, "notes_on_the_results": {"notes": ["The relaxed crystal is itself among the listed phases, one from Alexandria.", "No moments survive from a start with parallel spins."]}, "run_times": {"relaxation_and_ground_state": ["The learned potential PET-MAD, first guess at the structure, which DFT may not use (14 atoms): 16 s on 4 vCPUs (AMD EPYC).", "Our DFT code, r²SCAN single point, 2 runs (14 atoms): 14 s (120 k-points, light settings) and 35 s (36 k-points, spin-polarised) on 4 vCPUs.", "Our DFT code, r²SCAN single point, 2 runs (14 atoms): 12 s (120 k-points, spin-polarised, light settings) and 14 s (288 k-points) on 16 vCPUs (AMD EPYC).", "Our DFT code, r²SCAN relaxation, 2 runs (14 atoms): 16 s (135 k-points, 5 steps) and 34 s (288 k-points, 4 steps) on 16 vCPUs (AMD EPYC).", "Our DFT code, r²SCAN single point with band energies (14 atoms, 144 k-points, bands at 218 k-points): 29 s on 16 vCPUs (AMD EPYC).", "Our DFT code, r²SCAN single point with density of states (14 atoms, 81 k-points, 648-point k-mesh for the density of states): 15 s on 16 vCPUs (AMD EPYC).", "Our DFT code, r²SCAN+SOC single point with density of states (14 atoms, 81 k-points, 648-point k-mesh for the density of states): 58 s on 16 vCPUs (AMD EPYC).", "Together these used 52 vCPU-minutes."]}}